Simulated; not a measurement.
{"formula": "CsRb2TlCl4", "space_group": "P2/m", "property": "refractive index and optical absorption", "method": {"name": "r²SCAN+rVV10 by independent particles, moved to HSE06's gap, without excitons, local fields, phonons or spin–orbit coupling", "program": "dft", "known_error": "In our tests on 54 crystals with direct gaps over 1.2 eV, it missed the refractive index measured below the gap by 3% on average, while Abbe numbers were about a quarter too high, and absorption near the edge was often only half the measured."}, "notes": ["If p, d or f levels of Tl form a band edge, spin–orbit coupling mixes them, which can shrink the spread between polarisations.", "The onsets share the error of HSE06's gap. In our tests on ten halides of Tl or Pb, HSE06 without spin–orbit coupling missed the measured gap by 0.3 eV on average, either way.", "In our tests on five halides of Tl or Pb, HSE06's gap with the coupling was 0.4 to 1.0 eV narrower than the measured one.", "Coordinates of k are in the reciprocal axes of the conventional cell.", "The remaining notes are on the crystal's structure and ground state.", "Without spin–orbit coupling, the gap in r²SCAN+rVV10 of a halide of Tl or Pb is typically about 10% too narrow.", "With spin–orbit coupling a gap in r²SCAN+rVV10 is usually too narrow, so it needn't be nearer the real one than the gap without."], "caution": "Some of these results are doubtful; see the notes after them.", "structure": {"cell": {"a": 8.059, "b": 4.658, "c": 8.1, "beta": 109.34}, "sites": [["Cs", "1a", 0, 0, 0], ["Rb", "1f", 0, 0.5, 0.5], ["Rb", "1g", 0.5, 0, 0.5], ["Tl", "1e", 0.5, 0.5, 0], ["Cl", "2m", 0.2591, 0, 0.7478], ["Cl", "2n", 0.2641, 0.5, 0.2594]], "relaxed_in": "r²SCAN+rVV10", "starting_structure": "a calculated one from the Alexandria database"}, "values": {"refractive_index_at_long_wavelengths": 1.68, "electronic_permittivity": 2.82, "refractive_index_at_589_nm": 1.71, "birefringence_at_long_wavelengths": 0.006, "birefringence_at_589_nm": 0.007, "abbe_number": 32, "onset_of_direct_absorption_at_1_per_μm_eV": 5.23, "onset_above_band_gap_eV": 0.1, "onset_of_direct_absorption_at_10_per_μm_eV": 5.62, "direct_absorption_at_589_nm_per_μm": 0, "efficiency_of_an_ideal_solar_cell_0.5_μm_thick_by_direct_absorption_percent": 0.0}, "ground_state": {"method": "r²SCAN+rVV10", "program": "dft", "energy_above_hull_meV_per_atom": 31, "magnetic_order": "none"}, "notes_on_the_results": {"notes": ["Every transition is moved up by 0.66 eV, which makes the least direct gap 5.18 eV, as in HSE06. The band gap in HSE06 is 5.12 eV, and without phonons nothing is absorbed between the two.", "The transition across r²SCAN+rVV10's least direct gap, at the zone-boundary point k = (0.5, 0, 0), is allowed: its Kane energy 2|p|²/m is 1.31 eV, as a mean over polarisations.", "Some polarisation reaches 1 per μm at 5.19 eV, and at 5.57 eV all of them do, a spread of 0.38 eV. The first polarisation lies nearly perpendicular to the bc plane and the last along b, 90° apart.", "Up to 12 eV, the mean ε₂, smoothed by 0.1 eV, has peaks of 4.0 at 6.7 eV, 2.7 at 9.7 eV and 3.0 at 10.8 eV.", "Spin–orbit coupling, which is left out, narrows the least direct gap by 0.26 eV, and may move the onsets by as much."]}, "run_times": {"this_property": ["HSE06 single point with band energies (8 atoms, 16 k-points, bands at 2 k-points): 13 s on 16 vCPUs (Intel Xeon).", "r²SCAN+rVV10 single point with independent-particle optics (8 atoms, 54 k-points, 84 bands, k·p interpolation between the k-points): 62 s on 4 vCPUs (Intel Xeon).", "r²SCAN+rVV10 single point with independent-particle optics (8 atoms, 54 k-points, 1 k-point for the optics, 27 empty bands): 20 s on 4 vCPUs (Intel Xeon).", "Together these used 8.9 vCPU-minutes."]}}